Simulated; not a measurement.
{"formula": "LaAuO2", "space_group": "R-3m", "property": "Bader charges", "method": {"name": "r²SCAN, with Bader's analysis of the density", "program": "our DFT code", "known_error": "In our tests on over 100 crystals, our DFT code's and VASP's mean charges of an element differed by 0.01 e in the median, and by about 0.3 e at most, in perchlorates, where our DFT code's match a calculation with all the electrons."}, "notes": ["A Bader charge is not an oxidation state: in a salt it's usually smaller, and in an alloy it also counts how the atoms share the space.", "Our own script averages the atoms' charges, and gives any maximum of the density on a bond between two like atoms of a non-metal or metalloid to those atoms.", "The values leave out spin–orbit coupling.", "The remaining notes are on the crystal's structure and ground state.", "In our tests on compounds of Rh, Ir, Pd, Pt or Au with oxygen or a halogen, the gap in r²SCAN was typically 30 to 50% narrower than HSE06's, which may itself be too wide.", "With spin–orbit coupling a gap in r²SCAN is usually too narrow, so it needn't be nearer the real one than the gap without."], "values": {"mean_charges_e": {"La": 2.16, "Au": 0.3, "O": -1.23}, "mean_basin_volumes_Å3": {"La": 19.5, "Au": 30.1, "O": 14.0}}, "structure": {"cell": {"a": 3.882, "c": 17.834}, "sites": [["La", "3a", 0, 0, 0], ["Au", "3b", 0, 0, 0.5], ["O", "6c", 0, 0, 0.3878]], "relaxed_in": "r²SCAN", "starting_structure": "a calculated one from the Alexandria database"}, "ground_state": {"method": "r²SCAN", "program": "our DFT code", "energy_above_hull_meV_per_atom": 62, "magnetic_order": "none"}, "run_times": {"this_property": ["Our DFT code, r²SCAN single point with Bader charges (4 atoms, 500 k-points): 4 s on 4 vCPUs (AMD EPYC)."]}}